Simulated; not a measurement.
{"series": "Rh(CH2CHCHCH2)(Cp)* → Rh(CH2CHCHCH)(Cp)* + H* (Cp is cyclopentadienyl, C5H5), on the clean faces of conductors", "what_changes": "the face", "about": "These values are gathered from the members' own records, and the series may have further members that aren't given here. A pair of members is compared in the methods that have both. The methods disagree on it if two put it in opposite orders, each by more than any stated margin, and it's otherwise too close to tell if one is within that margin. Signs are counted likewise. A percentage is null where the mean size is within the margin. Agreement between methods doesn't show that they're right.", "quantities": [{"quantity": "the reaction's energy, in eV", "methods_and_checks": ["Plane-wave PAW DFT. rev-vdW-DF2 made the structures and vibrations, from starts that learned potentials proposed, and r²SCAN+rVV10, optB88-vdW and RPBE are single points on those structures. optB88-vdW is close kin to rev-vdW-DF2, so their agreement shows little, and RPBE has no dispersion, so it binds large fragments too weakly. A star marks what is adsorbed. Each fragment is alone in its cell on a clean face, where a film that grows is crowded and rough. Energies are electronic, with no zero-point energy unless they say so. Against 9 binding energies of H, O and small molecules on Ru, Rh and Ir, derived from measurements, the mean absolute error was 0.33 eV (29% of the mean size) in rev-vdW-DF2, 0.49 (43%) in r²SCAN+rVV10, 0.33 (29%) in optB88-vdW and 0.29 (25%) in RPBE. In rev-vdW-DF2, all of them were too strong. RPBE's error is mostly that of NH₃ and two alkanes, which it binds too weakly or not at all. In rev-vdW-DF2, 7 differences between them of over 0.2 eV (0.61 on average) were 25% off, and 100% had the right sign. So rev-vdW-DF2 missed our pass mark (0.2 eV and 25%, with differences under 50% off and 85% right in sign). Trends between faces are barely tested. No measured case had a halogen, a precursor or a large ligand, or was on Mo or a compound. In all 26 whole reactions that were checked against tabulated enthalpies (of metal halides, carbonyls and RuO₄), all four methods put the way from the gaseous precursor to the film too far uphill, by a mean 1.6 to 1.9 eV a molecule (47% to 57% of the mean size). Their spread doesn't show this error, and how it's shared among the steps is unknown."], "members": [{"member": "Rh(100)", "note": "Rh(CH2CHCHCH2)(Cp)* has a ring that lies on the slab, and holds its Rh by only one carbon, so it's well on the way to splitting. Rh(CH2CHCHCH)(Cp)* has a ring that lies on the slab, and holds its Rh by only one carbon, so it's well on the way to splitting.", "rev-vdW-DF2": -0.36, "r²SCAN+rVV10": -0.4, "optB88-vdW": -0.32, "RPBE": -0.17}, {"member": "Rh(111)", "note": "Rh(CH2CHCHCH2)(Cp)* has a ring that lies on the slab, and holds its Rh by only one carbon, so it's well on the way to splitting.", "rev-vdW-DF2": -0.66, "r²SCAN+rVV10": -0.72, "optB88-vdW": -0.61, "RPBE": -0.7}], "agreement": {"margin": 0.05, "all methods but RPBE": {"on_each_member's_sign": {"agree": 2, "disagree": 0}, "on_each_pair's_order": {"agree": 1, "disagree": 0}}, "all methods": {"on_each_member's_sign": {"agree": 2, "disagree": 0}, "on_each_pair's_order": {"agree": 1, "disagree": 0}}, "r²SCAN+rVV10 against rev-vdW-DF2": {"on_each_member's_sign": {"agree": 2, "disagree": 0}, "on_each_pair's_order": {"agree": 1, "disagree": 0}, "mean_difference": -0.05, "mean_absolute_difference_as_percent_of_the_mean_size": 9.8, "mean_absolute_difference_in_changes_between_members_as_percent_of_their_mean_size": 6.7}, "optB88-vdW against rev-vdW-DF2": {"on_each_member's_sign": {"agree": 2, "disagree": 0}, "on_each_pair's_order": {"agree": 1, "disagree": 0}, "mean_difference": 0.045, "mean_absolute_difference_as_percent_of_the_mean_size": 8.8, "mean_absolute_difference_in_changes_between_members_as_percent_of_their_mean_size": 3.3}, "RPBE against rev-vdW-DF2": {"on_each_member's_sign": {"agree": 2, "disagree": 0}, "on_each_pair's_order": {"agree": 1, "disagree": 0}, "mean_difference": 0.075, "mean_absolute_difference_as_percent_of_the_mean_size": 22.5, "mean_absolute_difference_in_changes_between_members_as_percent_of_their_mean_size": 76.7}}}, {"quantity": "the barrier, as the rise from the reactants to the highest of them, the top and the products, in eV", "methods_and_checks": ["Plane-wave PAW DFT. rev-vdW-DF2 made the structures and vibrations, from starts that learned potentials proposed, and r²SCAN+rVV10, optB88-vdW and RPBE are single points on those structures. optB88-vdW is close kin to rev-vdW-DF2, so their agreement shows little, and RPBE has no dispersion, so it binds large fragments too weakly. A star marks what is adsorbed. Each fragment is alone in its cell on a clean face, where a film that grows is crowded and rough. Energies are electronic, with no zero-point energy unless they say so. Against 15 barriers of small molecules on Ru, Rh, Ir and NiAl, derived from measurements (three are those of functionals that match molecular beams, one of them RPBE), the mean absolute error was 0.41 eV (46% of the mean size) in rev-vdW-DF2, 0.50 (55%) in r²SCAN+rVV10, 0.35 (39%) in optB88-vdW and 0.16 (18%) in RPBE. On average rev-vdW-DF2 put the 7 from the gas 0.56 eV (77%) too low, the 5 splittings on the surface 0.29 eV (31%) too low and the 3 recombinations 0.28 eV (22%) too high. In rev-vdW-DF2, 29 differences between them of over 0.2 eV (0.87 on average) were 58% off, and 86% had the right sign. So rev-vdW-DF2 missed our pass mark (0.2 eV and 25%, with differences under 50% off and 85% right in sign). RPBE met it. Trends between faces are barely tested. No measured case had a halogen, a precursor or a large ligand, or was on Mo or a silicide. In all 26 whole reactions that were checked against tabulated enthalpies (of metal halides, carbonyls and RuO₄), all four methods put the way from the gaseous precursor to the film too far uphill, by a mean 1.6 to 1.9 eV a molecule (47% to 57% of the mean size). Their spread doesn't show this error, and how it's shared among the steps is unknown."], "members": [{"member": "Rh(100)", "note": "Rh(CH2CHCHCH2)(Cp)* has a ring that lies on the slab, and holds its Rh by only one carbon, so it's well on the way to splitting. Rh(CH2CHCHCH)(Cp)* has a ring that lies on the slab, and holds its Rh by only one carbon, so it's well on the way to splitting. On PET-MAD the molecule broke as it landed in 17 of 112 tries, so it probably also has a faster way to split than this one.", "rev-vdW-DF2": 0.69, "r²SCAN+rVV10": 0.7, "optB88-vdW": 0.72, "RPBE": 0.61}, {"member": "Rh(111)", "note": "Rh(CH2CHCHCH2)(Cp)* has a ring that lies on the slab, and holds its Rh by only one carbon, so it's well on the way to splitting.", "rev-vdW-DF2": 0.63, "r²SCAN+rVV10": 0.57, "optB88-vdW": 0.76, "RPBE": 0.95}], "agreement": {"margin": 0.05, "all methods but RPBE": {"on_each_member's_sign": {"agree": 2, "disagree": 0}, "on_each_pair's_order": {"agree": 0, "disagree": 0, "too_close_to_tell": 1}}, "all methods": {"on_each_member's_sign": {"agree": 2, "disagree": 0}, "on_each_pair's_order": {"agree": 0, "disagree": 1}}, "r²SCAN+rVV10 against rev-vdW-DF2": {"on_each_member's_sign": {"agree": 2, "disagree": 0}, "on_each_pair's_order": {"agree": 1, "disagree": 0}, "mean_difference": -0.025, "mean_absolute_difference_as_percent_of_the_mean_size": 5.3, "mean_absolute_difference_in_changes_between_members_as_percent_of_their_mean_size": 116.7}, "optB88-vdW against rev-vdW-DF2": {"on_each_member's_sign": {"agree": 2, "disagree": 0}, "on_each_pair's_order": {"agree": 0, "disagree": 0, "too_close_to_tell": 1}, "mean_difference": 0.08, "mean_absolute_difference_as_percent_of_the_mean_size": 12.1, "mean_absolute_difference_in_changes_between_members_as_percent_of_their_mean_size": 166.7}, "RPBE against rev-vdW-DF2": {"on_each_member's_sign": {"agree": 2, "disagree": 0}, "on_each_pair's_order": {"agree": 0, "disagree": 1}, "mean_difference": 0.12, "mean_absolute_difference_as_percent_of_the_mean_size": 30.3, "mean_absolute_difference_in_changes_between_members_as_percent_of_their_mean_size": 666.7}}}]}